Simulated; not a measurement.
{"formula": "InWO4", "space_group": "P2_1/c", "property": "surface energy and band edges", "of": {"face": "(0 0 1)", "termination": "O, with O at 0.22 Å and InW at 0.92 Å beneath it as cut"}, "method": {"name": "r²SCAN+U (U = 3 eV on W) on a slab, with HSE06 for the band edges that are marked so", "program": "dft", "known_error": "Magnets with a gap are untested, and on ten faces of other crystals ionisation energies were on average 0.8 eV too low in r²SCAN and 0.4 eV off in HSE06, and up to 1.7 and 1.1 too low. No slab in those tests had a U."}, "notes": ["The slab was started in the crystal's magnetic order, and no other was tried at the face.", "The moments are sizes, for each element's outermost atoms, however deep those lie. Each is within a sphere whose radius is about 0.4 of its atom's shortest bond, so a change in that bond at the face changes the value by that alone.", "The cut breaks 7.3 In–O (2.13 Å) and 7.3 W–O (2.03 Å) bonds per nm², for the two new faces together.", "The slab is bare and stoichiometric. A learned potential (PET-OMat) chose its cut and starting positions, from which r²SCAN+U relaxed it, with its middle held. A reconstruction may have been missed.", "The values leave out spin–orbit coupling.", "The remaining notes are on the crystal's structure and ground state.", "The gap in r²SCAN+U may be too narrow, but a U on Mo or W can also open a gap in a crystal that is really a metal.", "The magnetic orders were compared without spin–orbit coupling, which is strong on W, and can change which is lowest.", "r²SCAN+U can choose the wrong magnetic order, or give one to a crystal that really has none.", "A U can give moments to a compound with one d electron that really has none, as it does the metal SrVO₃, and VO₂, whose ions really pair."], "caution": "Some of these results are doubtful; see the notes after them.", "values": {"surface_energy_J_per_m2": 1.25, "ionisation_energy_eV": 5.27, "electron_affinity_eV": 4.33, "ionisation_energy_hse06_eV": 4.99, "electron_affinity_hse06_eV": 4.26, "gap_at_face_eV": 0.94, "tensile_surface_stress_averaged_over_directions_N_per_m": 1.5, "outer_atoms_move_out_from_slab_middle_A": {"O": -0.06}, "moment_within_spheres_of_topmost_atoms_μB": {"W": 0.34}, "their_moment_within_spheres_in_the_crystal_μB": {"W": 0.47}}, "structure": {"cell": {"a": 5.777, "b": 4.72, "c": 5.68, "beta": 110.22}, "sites": [["In", "2a", 0, 0, 0], ["W", "2d", 0.5, 0, 0.5], ["O", "4e", 0.1691, 0.1672, 0.3682], ["O", "4e", 0.3725, 0.7176, 0.6731]], "relaxed_in": "r²SCAN+U (U = 3 eV on W)", "starting_structure": "a calculated one from the Alexandria database", "slab": {"atoms": 72, "thickness_A": 16.0, "surface_cell": {"a": 4.72, "b": 11.55, "gamma": 90.0}}}, "ground_state": {"method": "r²SCAN+U", "program": "dft", "energy_above_hull_meV_per_atom": 38, "magnetic_order": "antiferromagnetic"}, "notes_on_the_results": {"notes": ["In HSE06 the crystal and the slab may have their open shells in different states, so its band edges are less sure.", "In the slab's middle, the orbitals that have a U started from the crystal's own filling. Near its faces they went on from a thinner slab's, which had started from that too. The free atoms were slightly shaken. Some or all of the outer W ions ended in another filling than the crystal's. The outer ions' other fillings weren't searched, and one may lie lower.", "The remaining notes are on the crystal's structure and ground state.", "The crystal lies 38 meV per atom above another structure of this formula, one built by analogy with a form of AlWO₄, in space group Cmmm."]}, "run_times": {"this_property": ["The learned potential PET-OMat, first guess at the structure, which DFT may not use (24 atoms): 9 s on 4 vCPUs (AMD EPYC).", "The learned potential PET-OMat, screening and relaxations of candidate slabs, 4 runs: from 86 s (at most 96 atoms, 1 face) to 8.1 min (at most 96 atoms, 11 faces) on 16 vCPUs (AMD EPYC), summing to 15 min.", "r²SCAN+U relaxation in a fixed cell, 10 runs (spin-polarised): from 40 s (24 atoms, 20 k-points, cell with vacuum, 8 steps) to 9.3 min (144 atoms, 6 k-points, cell with vacuum, 8 steps) on 16 vCPUs, summing to 26 min.", "r²SCAN+U single point, 11 runs: from 11 s (24 atoms, 120 k-points) to 6.1 min (144 atoms, 12 k-points, spin-polarised, cell with vacuum) on 16 vCPUs, summing to 17 min.", "r²SCAN+U single point with band energies, 3 runs (spin-polarised): from 14 s (24 atoms, 64 k-points, bands at 1 k-point) to 12 min (144 atoms, 12 k-points, bands at 17 k-points, cell with vacuum) on 16 vCPUs, summing to 15 min.", "r²SCAN+U single point with band energies (24 atoms, 24 k-points, bands at 1 k-point, spin-polarised): 19 s on 4 vCPUs (Intel Xeon).", "HSE06 single point with band energies, 2 runs (24 atoms, 24 k-points, bands at 2 k-points, spin-polarised): 49 to 53 s each on 16 vCPUs (AMD EPYC).", "PBEsol+U single point, 2 runs (24 atoms, 8 k-points, spin-polarised): 8 to 9 s each on 4 vCPUs (AMD EPYC).", "PBEsol+U search for the lowest filling of the orbitals (24 atoms, 8 k-points, spin-polarised, light settings): 62 s on 4 vCPUs (AMD EPYC).", "HSE06 single point, unfinished (96 atoms, 6 k-points, spin-polarised, cell with vacuum): 5.0 h on 32 vCPUs (AMD EPYC).", "HSE06 single point (48 atoms, 8 k-points, spin-polarised, cell with vacuum): 82 min on 16 vCPUs (AMD EPYC).", "Together these used 202 vCPU-hours.", "These runs were for 3 cuts of its faces together."]}}